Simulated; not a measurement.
{"what": "The passage of one Pb atom through monolayer 1H-WS₂ with a vacancy of one W and three of its S neighbours (cut from the upper face).", "series": ["Metals through monolayer 1H-WS₂ with a vacancy of one W and three of its S neighbours (cut from the upper face) (the metal changes)", "Pb through openings in monolayer 1H-WS₂ (the opening changes)"], "method": "Plane-wave PAW DFT in our DFT code, with a smooth cutoff about 330 eV, Gaussian smearing of 0.01 eV, a dipole correction and a search for lower electronic states at each minimum and top. Structures, and every value that names no other method, are from r²SCAN+rVV10 on Γ alone, at its own lattice constant. The values of HSE06+rVV10, rev-vdW-DF2, RPBE are single points at those structures, and not their own minima or saddles. HSE06's rVV10 has our DFT code's own fitted damping. RPBE has no dispersion. Each value under energies includes the change that r²SCAN+rVV10 gave on a Γ-centred 3×3 k-mesh. The periodic cell is neutral, with one guest, and the sheet free-standing, with no substrate, metal film or field. Energies are static, with no zero-point or thermal terms, and with collinear spin and no spin–orbit coupling.", "search": "The learned potential PET-MAD-S 1.6 proposed the structures: it dropped the atom on up to ten spots of each face (or of one, where they're alike) and put it at 16 random places in the sheet, all within 2.4 Å of the defect's middle, and relaxed 6 ways through, of which 1 had its minima relaxed in DFT. The minima and tops given here were then relaxed in r²SCAN+rVV10, with every atom free and the cell fixed, the tops by a climbing elastic band. The atom was also dropped into the widest channel in r²SCAN+rVV10 itself. The path is the lowest over all those hops, which may be joined through copies by symmetry. Hops that looked far lower than the highest weren't climbed. No path was tried on which the atom stays behind in place of one of the sheet's, so a lower route may exist.", "lab_check": "The barriers are unchecked, as we found no measured one for a metal's passage through a known opening. Against related measurements, mostly on supported sheets or bulk crystals, r²SCAN+rVV10 missed two of our marks. Taking a top under the free atom's energy plus 0.3 eV as passable, it gave 4 of 5 reported outcomes (3 of them inferred with DFT's help), but not the only one that was blocked, Au at bilayer silica. For K on graphene it gave a binding 46% (0.46 eV) stronger, and a height just over 7% lower, than those on graphite, against marks of 25% and 7%. It met our marks on 6 bond lengths in graphene's holes (1.2% off on average; 4 are EXAFS fits of N-doped carbon powders) and on adatoms' sites and magnetism (5 of 6 right, but not Co's site).", "known_errors": "The search can miss a lower path or minimum. A second one, with other random starts and twice the effort, moved 5 of 58 random cases' barriers by over 0.1 eV: one down by 0.4 eV (53%), and four up by 8 to 14%. Another learned potential led DFT to a barrier over 0.1 eV lower in 2 of 27 (by 4 to 5%), and to such a deeper minimum in 1 of 28 (by 7% of its binding). Cells about twice as large moved 10 barriers by 0.05 eV on average (1.5% of their mean, but 45% of the smallest), and their binding energies by up to 7%, though the cases that depend most on the k-mesh weren't among them. In 4 cases VASP, on the same structures, differed by up to 0.02 eV in the barrier (at most 8%) and up to 0.13 eV in the binding energy (29% of that one).", "definitions": "A minimum counts if the guest has pulled none of the sheet's atoms from its place and lies within 3.2 Å of the defect's axis, or else only where no other was found. A landing is the lowest such one that an atom dropped from that side relaxed into, which can lie within the sheet, or at which the proposed paths stopped at over 2.1 Å from the middle on that side, if the way from there has the same top. A barrier is the path's top over that landing, so it leaves out the energy to get away again afterwards. The binding energy is the free atom's and the empty sheet's, less that of the deepest minimum that counts, which needn't lie on the path. A height is over the sheet's middle plane, as that lies about the atom. The solid metal is fcc Pb.", "empty_sheet": {"cell": "W26S51", "unstrained_lattice_constant_A": 3.17, "faces_are_alike": false, "widest_straight_channel_radius_to_the_nuclei_A": 1.7, "cell_moment_muB": {"r²SCAN+rVV10": 0.0, "HSE06+rVV10": 0.0, "rev-vdW-DF2": 0.0, "RPBE": 0.0}, "highest_filled_and_lowest_empty_level_from_the_upper_vacuum_eV": {"r²SCAN+rVV10": [-5.67, -4.69], "HSE06+rVV10": [-5.92, -4.55]}, "about": "This is the lowest form that was found from starts near the plain cut. One whose atoms have hopped to other sites could be lower.", "largest_move_as_the_opening_relaxed_A": 2.45, "rebuilt": "Its lowest form that was found, which is used here, has moved one S from a height of -1.6 to 0.8 Å."}, "free_atom_moment_muB": {"r²SCAN+rVV10": 2.0, "HSE06+rVV10": 2.0, "rev-vdW-DF2": 2.0, "RPBE": 2.0}, "outcome": "In r²SCAN+rVV10 the opening holds the atom 2.3 eV more tightly than the perfect sheet does, so getting away costs more than passing.", "energies": {"barrier_from_above_eV": {"r²SCAN+rVV10": 1.71, "HSE06+rVV10": 1.56, "rev-vdW-DF2": 1.65, "RPBE": 1.74}, "barrier_from_below_eV": {"r²SCAN+rVV10": 1.89, "HSE06+rVV10": 1.72, "rev-vdW-DF2": 1.82, "RPBE": 1.89}, "binding_energy_eV": {"r²SCAN+rVV10": 3.21, "HSE06+rVV10": 3.38, "rev-vdW-DF2": 3.25, "RPBE": 2.44}, "top_over_the_free_atom_eV": {"r²SCAN+rVV10": -1.31, "HSE06+rVV10": -1.66, "rev-vdW-DF2": -1.43, "RPBE": -0.55}, "deepest_minimum_over_the_solid_metal_eV": {"r²SCAN+rVV10": -0.11}, "top_over_the_solid_metal_eV": {"r²SCAN+rVV10": 1.79}, "deepest_minimum_over_an_adatom_on_the_perfect_sheet_eV": {"r²SCAN+rVV10": -2.26, "HSE06+rVV10": -2.43, "rev-vdW-DF2": -2.26, "RPBE": -2.01}, "top_over_an_adatom_on_the_perfect_sheet_eV": {"r²SCAN+rVV10": -0.37, "HSE06+rVV10": -0.71, "rev-vdW-DF2": -0.43, "RPBE": -0.12}}, "rates": {"about": "log₁₀ of the passages a second of an atom at the upper landing, by Arrhenius's law with an assumed, and not calculated, attempt frequency of 10¹³ per second. It leaves out getting away on the far side, and the atom's leaving by easier ways.", "at_100_C": {"r²SCAN+rVV10": -10.1, "HSE06+rVV10": -8.1, "rev-vdW-DF2": -9.3, "RPBE": -10.5, "spread_in_decades": 2.4}, "at_400_C": {"r²SCAN+rVV10": 0.2, "HSE06+rVV10": 1.3, "rev-vdW-DF2": 0.6, "RPBE": 0.0, "spread_in_decades": 1.3}}, "landing_from_above": {"height_A": 2.44, "nearest_neighbours_A": {"S": [2.94, 3.05], "W": [3.05, 3.13]}, "guest_hirshfeld_moment_muB": 0.0, "guest_bader_charge_e": 0.72, "largest_move_of_a_sheet_atom_A": 0.55, "cell_moment_muB": {"r²SCAN+rVV10": 0.0, "HSE06+rVV10": 0.0, "rev-vdW-DF2": 0.0, "RPBE": 0.0}, "highest_filled_and_lowest_empty_level_from_the_upper_vacuum_eV": {"r²SCAN+rVV10": [-5.02, -4.56], "HSE06+rVV10": [-5.23, -4.44]}}, "landing_from_below": {"nearest_neighbours_A": {"S": [2.84, 2.84], "W": [3.2, 3.2]}, "guest_hirshfeld_moment_muB": 0.0, "guest_bader_charge_e": 0.72, "largest_move_of_a_sheet_atom_A": 0.56, "cell_moment_muB": {"r²SCAN+rVV10": 0.0, "HSE06+rVV10": 0.0, "rev-vdW-DF2": 0.0, "RPBE": 0.0}, "highest_filled_and_lowest_empty_level_from_the_upper_vacuum_eV": {"r²SCAN+rVV10": [-5.41, -4.79], "HSE06+rVV10": [-5.62, -4.69]}}, "top_of_the_path": {"height_A": -0.83, "nearest_neighbours_A": {"S": [2.52, 2.56], "W": [2.8, 2.9]}, "guest_hirshfeld_moment_muB": 0.0, "guest_bader_charge_e": 0.57, "largest_move_of_a_sheet_atom_A": 1.16, "cell_moment_muB": {"r²SCAN+rVV10": 0.0, "HSE06+rVV10": 0.0, "rev-vdW-DF2": 0.0, "RPBE": 0.0}, "highest_filled_and_lowest_empty_level_from_the_upper_vacuum_eV": {"r²SCAN+rVV10": [-5.67, -5.08], "HSE06+rVV10": [-5.9, -5.0]}, "energy_of_bending_the_sheet_alone_eV": 2.77}, "path": {"about": "From above to below, in r²SCAN+rVV10, without the finer mesh. Energies count from the landing from above, and the images' include the smearing's entropy.", "steps": [{"minimum_eV": 0.0, "height_A": 2.44, "nearest_neighbours_A": {"S": [2.94, 3.05], "W": [3.05, 3.13]}}, {"hop": "climbed", "top_eV": 1.72, "images_height_A": [2.44, 2.06, 1.41, 0.68, 0.01, -0.83, -1.87, -2.69, -2.81], "images_eV": [0.0, 0.29, 0.99, 0.98, 1.33, 1.72, 1.3, 0.11, -0.19], "images_cell_moment_muB": [0, 0, 0, 0, 0, 0, 0, 0, 0]}, {"minimum_eV": -0.19, "nearest_neighbours_A": {"S": [2.84, 2.84], "W": [3.2, 3.2]}}], "crosses_this_far_from_the_axis_A": 0.4}, "structures": {"about": "Cartesian positions in Å, from r²SCAN+rVV10, of the guest and of 24 of the sheet's atoms about its way.", "cell": [[14.265, 8.236, 0.0], [-14.265, 8.236, 0.0], [0.0, 0.0, 17.0]], "empty": ["W 3.17 0.02 -0.01", "S 4.71 -0.87 1.56", "S 4.72 -0.92 -1.58", "S -2.96 1.71 1.44", "S -3.17 1.83 -1.69", "S 1.16 -0.67 0.84", "W -1.57 2.78 -0.19", "S 0.06 1.61 -1.25", "S -1.55 4.51 1.47", "W 1.62 2.80 -0.10", "S 3.09 1.85 1.53", "S 3.17 1.78 -1.62", "W -1.62 -2.80 -0.10", "S -0.05 -3.60 1.53", "S 0.05 -3.64 -1.62", "W 1.57 -2.75 -0.01", "S 3.10 -3.64 1.56", "S 3.16 -3.63 -1.58", "S -3.17 -3.63 1.51", "S -3.15 -3.70 -1.64", "S -4.68 -0.91 1.47", "S -4.79 -0.91 -1.67", "W -3.19 -0.04 -0.19", "S -1.36 -0.86 -1.25"], "landing_from_above": ["Pb -1.48 -0.95 2.29", "W 3.13 0.03 0.02", "S 4.70 -0.87 1.57", "S 4.69 -0.92 -1.54", "S -2.96 1.69 1.45", "S -3.14 1.82 -1.67", "S 1.17 -0.73 1.02", "W -1.52 2.77 -0.15", "S 0.05 1.46 -1.08", "S -1.54 4.52 1.50", "W 1.62 2.77 -0.07", "S 3.10 1.85 1.57", "S 3.15 1.77 -1.60", "W -1.64 -2.71 -0.20", "S -0.07 -3.53 1.48", "S 0.09 -3.58 -1.63", "W 1.63 -2.71 0.00", "S 3.12 -3.65 1.57", "S 3.19 -3.61 -1.58", "S -3.16 -3.60 1.46", "S -3.19 -3.71 -1.67", "S -4.68 -0.93 1.45", "S -4.80 -0.92 -1.68", "W -3.14 -0.07 -0.22", "S -1.58 -0.98 -1.74"], "landing_from_below": ["Pb 1.24 -0.72 -2.49", "W 3.10 -0.03 0.02", "S 4.71 -0.88 1.55", "S 4.69 -0.93 -1.57", "S -3.01 1.74 1.45", "S -3.18 1.84 -1.71", "S 1.34 -0.77 1.37", "W -1.58 2.72 -0.18", "S 0.11 1.59 -1.28", "S -1.54 4.49 1.46", "W 1.60 2.81 -0.10", "S 3.07 1.85 1.53", "S 3.14 1.75 -1.61", "W -1.63 -2.79 -0.10", "S -0.06 -3.59 1.53", "S 0.05 -3.60 -1.61", "W 1.57 -2.67 0.02", "S 3.12 -3.64 1.55", "S 3.15 -3.60 -1.57", "S -3.19 -3.63 1.52", "S -3.16 -3.71 -1.65", "S -4.66 -0.91 1.46", "S -4.75 -0.90 -1.66", "W -3.15 0.01 -0.18", "S -1.32 -0.89 -1.28"], "top_of_the_path": ["Pb 0.12 -0.52 -0.85", "W 3.22 -0.03 0.12", "S 4.79 -0.88 1.65", "S 4.72 -0.94 -1.50", "S -2.95 1.64 1.35", "S -3.19 1.85 -1.73", "S 1.55 -0.78 1.58", "W -1.55 2.78 -0.20", "S 0.06 1.88 -1.61", "S -1.53 4.48 1.49", "W 1.60 2.81 -0.08", "S 3.09 1.89 1.57", "S 3.17 1.72 -1.54", "W -1.69 -2.71 -0.28", "S -0.14 -3.52 1.44", "S 0.09 -3.65 -1.64", "W 1.62 -2.71 0.04", "S 3.12 -3.64 1.63", "S 3.19 -3.60 -1.52", "S -3.15 -3.56 1.40", "S -3.22 -3.75 -1.74", "S -4.62 -0.93 1.38", "S -4.87 -0.92 -1.74", "W -3.16 -0.10 -0.34", "S -1.96 -1.11 -2.21"]}, "run_times": ["relaxation with r²SCAN+rVV10 in our DFT code (3 atoms): 5 s on 8 vCPUs (AMD EPYC).", "starting structures, relaxed by the learned potential PET-MAD-S 1.6 (77 atoms): 60 s on 4 vCPUs (AMD EPYC).", "r²SCAN+rVV10 relaxations in our DFT code, with searches for lower electronic states, 29 runs (77 to 78 atoms): 67 to 920 s each on 16 vCPUs (AMD EPYC, Intel Xeon).", "a search for resting places and paths, by the learned potential PET-MAD-S 1.6 (78 atoms): 640 s on 8 vCPUs (AMD EPYC).", "r²SCAN+rVV10 climbing elastic band in our DFT code, with a search for lower electronic states at its top (78 atoms): 373 s on 16 vCPUs (AMD EPYC).", "single points in our DFT code, with searches for lower electronic states, by r²SCAN+rVV10, rev-vdW-DF2, RPBE, 5 runs (1 to 78 atoms): 110 to 1,285 s each on 16 vCPUs (AMD EPYC, Intel Xeon).", "HSE06+rVV10 single point in our DFT code, started from r²SCAN+rVV10's, with searches for lower electronic states, 3 runs (78 atoms): 30 to 70 s each on one H100.", "single points in our DFT code, with searches for lower electronic states, by r²SCAN+rVV10 (77 atoms): 526 s on 16 vCPUs (Intel Xeon).", "HSE06+rVV10 single point in our DFT code, started from r²SCAN+rVV10's, with searches for lower electronic states, 2 runs (1 to 77 atoms): 18 to 36 s each on one H200.", "r²SCAN+rVV10 relaxation of the solid metal in our DFT code (1 atoms): 10 s on 8 vCPUs (AMD EPYC)."]}